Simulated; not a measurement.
{"formula": "BaSc2O4", "space_group": "C2/c", "property": "band gap under pressure", "method": {"name": "r²SCAN, from cells of slightly less and more volume with the shape and atoms relaxed, at 0 K", "program": "dft", "known_error": "In our tests of r²SCAN on nine mostly stiff crystals without moments, the gap's dE/d ln V was on average 1.0 eV from the measured one and its dE/dP 7 meV per GPa, though a soft crystal's error per GPa can be many times that."}, "notes": ["The remaining notes are on the crystal's structure and ground state.", "The gap in r²SCAN is typically 20 to 30% too narrow, by our tests."], "caution": "Some of these results are doubtful; see the notes after them.", "structure": {"cell": {"a": 9.842, "b": 5.806, "c": 20.552, "beta": 90.11}, "sites": [["Ba", "4e", 0, 0.386, 0.25], ["Ba", "8f", 0.1654, 0.1141, 0.6378], ["Sc", "8f", 0.0023, 0.3796, 0.43], ["Sc", "8f", 0.1637, 0.1238, 0.9468], ["Sc", "8f", 0.1684, 0.1151, 0.8048], ["O", "4a", 0, 0, 0], ["O", "4e", 0, 0.9191, 0.25], ["O", "8f", 0.0678, 0.3433, 0.8764], ["O", "8f", 0.1071, 0.1382, 0.3804], ["O", "8f", 0.1526, 0.4477, 0.9968], ["O", "8f", 0.1699, 0.3467, 0.1243], ["O", "8f", 0.2366, 0.374, 0.7488]], "relaxed_in": "r²SCAN", "starting_structure": "a measured one from the Crystallography Open Database"}, "values": {"gap_slope_with_pressure_meV_per_GPa": -0.4, "gap_slope_with_log_volume_eV": 0.05, "least_direct_gap_slope_with_log_volume_eV": null, "hydrostatic_bulk_modulus_GPa": 128}, "ground_state": {"method": "r²SCAN", "program": "dft", "energy_above_hull_meV_per_atom": 0, "band_gap_eV": 4.43, "magnetic_order": "none"}, "notes_on_the_results": {"notes": ["With 2% less and more volume (steps of 0.02 in ln V), and the shape and atoms relaxed, the pressure changes by +2.67 and −2.45 GPa, which is a bulk modulus of 128 GPa. Each 1% of volume changes a by 0.24%, b by 0.41% and c by 0.34%, and the angles too.", "The r²SCAN gap changes by −3 meV when squeezed and by −1 meV when stretched, so dE/d ln V is 0.05 eV and dE/dP is −0.4 meV per GPa. The two sides differ, so that slope is rough.", "The least direct gap changes by +5 meV when squeezed and by −24 meV when stretched. Those make no single slope. The squeezed side alone gives a dE/d ln V of −0.25 eV and the stretched side −1.21, and neither counts as a result.", "A slope of under 1 eV in the volume is within the method's error, so even its sign is unsure.", "The remaining notes are on the crystal's structure and ground state.", "Learned potentials relaxed some other structures of this formula and put them higher, and DFT didn't calculate them, so one may still be lower."]}, "run_times": {"this_property": ["r²SCAN relaxation in a fixed cell, 7 runs (42 atoms, 64 k-points): from 87 s (5 steps) to 5.3 min (10 steps) on 16 vCPUs, summing to 18 min.", "r²SCAN single point with band energies, 3 runs (42 atoms, 16 k-points, bands at 25 k-points): 25 to 30 s each on 16 vCPUs, summing to 82 s.", "Together these used 5.2 vCPU-hours."]}}